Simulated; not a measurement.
{"formula": "CrSnF4", "space_group": "C2/c", "property": "lattice thermal conductivity", "of": {"temperature_K": 600}, "method": {"name": "the phonons' Boltzmann equation with three-phonon, four-phonon and isotope scattering but none by spins, and wave-like tunnelling between branches, on forces from r²SCAN+U", "program": "The DFT code, phono3py 4.13 and FourPhonon 1.3, with our own scripts for the force constants", "known_error": "In our tests near 300 K, some in PBEsol, crystals that were too anharmonic for this method or had imaginary modes came out at 0.3 to 4 times the measured value."}, "notes": ["The crystal is taken as perfectly ordered, and any mixing of its elements on one kind of site, as in a solid solution, would usually lower the conductivity, and greatly if their masses differ widely.", "The forces are those of the antiferromagnetic state that was calculated, at 0 K. Heat that the spins carry is left out, and so is their scattering of phonons. That scattering would lower the lattice's part, above all where the spins are disordered. In our test at 300 K, MnF₂, MnO and MnTe, and NiO and Fe₂O₃ with a U, came out at 0.7 to 1.4 times their measured conductivities, but Cr₂O₃ at 3.4 times.", "An element's sites are numbered in the order in which the structure lists them.", "Wavevectors q are in the reciprocal axes of the conventional cell.", "The values leave out spin–orbit coupling.", "The remaining notes are on the crystal's structure and ground state.", "In our tests on five chlorides and bromides, the gap in r²SCAN with a U was up to 1.5 eV too narrow. We have tested no fluoride, whose gap may be several eV too narrow.", "r²SCAN+U can choose the wrong magnetic order, or give one to a crystal that really has none."], "caution": "Some of these results are doubtful; see the notes after them.", "values": {"conductivity_W_per_m_K": null}, "structure": {"cell": {"a": 14.036, "b": 4.958, "c": 5.358, "beta": 111.41}, "sites": [["Cr", "4c", 0.25, 0.25, 0], ["Sn", "4e", 0, 0.2471, 0.25], ["F", "8f", 0.0855, 0.072, 0.9926], ["F", "8f", 0.1969, 0.4381, 0.6484]], "relaxed_in": "r²SCAN+U (U = 1 eV on Cr)", "starting_structure": "a calculated one from the Alexandria database"}, "ground_state": {"method": "r²SCAN+U", "program": "dft", "energy_above_hull_meV_per_atom": 82, "magnetic_order": "antiferromagnetic"}, "notes_on_the_results": {"notes": ["The conductivity isn't settled, since in displacements as large as thermal motion's at 600 K the cubic forces are 30.0% of the harmonic ones, and we trust force constants of the lattice at rest only up to 30%. The fitted force constants give no imaginary phonon.", "Its phonons' widths are on average 11.9% of their frequencies, where we trust this perturbation theory only up to 8%. The solution itself came to 1.22 W/(m K), as a mean over directions. That and the figures below may be far off, and count as no values. In our tests, crystals that were too anharmonic mostly came out at 0.4 to 0.9 times their measured conductivities, but CuI at 4 times. The force constants were fitted to the forces in 58 randomly displaced supercells, with Born charges found by perturbation theory with PBEsol+U, on the crystal as relaxed in that, with a U of 2.8 eV on Cr.", "By direction, the solution came to 0.80 W/(m K) along a, 1.21 along b and 1.84 along c, and its principal values are 0.61, 1.21 and 1.84. The lowest lies 2° from the normal to b and c.", "The heat capacity is 2.77 MJ/(m³ K). In displacements as large as classical thermal motion's, the cubic forces are 30% of the harmonic ones. The strongest bonds set that figure, which says little of a loosely held atom. Over all the modes, most of which carry little heat, the phonons' widths are on average 11.9% of their frequencies. Four-phonon collisions make 25% of the scattering of those that carry the heat.", "Half of the heat is carried by phonons below 53 cm⁻¹, and nine tenths below 338, in a spectrum that reaches 542. Half is carried by free paths of over 2.6 nm, in modes that hold 2.6% of the heat capacity. Half is carried by phonons that are faster than 1.9 km/s, and half by those that live longer than 1.3 ps. These medians follow whichever modes still carry the heat, so more scattering can raise them. Those figures are of the mean over directions. In the worst one, half of the heat is carried by modes that hold 0.58% of the heat capacity, and the carriers' velocities have a median component that way of 1.2 km/s, and their lifetimes a median of 1.7 ps. In the best, those are 1.5%, 1.7 km/s and 1.3 ps.", "By frequency, in steps of 50 cm⁻¹ from zero, the shares of the heat are 47, 21, 7, 4, 3, 3, 5, 2 and 2%, with 4% above 450. By branch, counted from the lowest at each wavevector, the first 6 carry 16, 20, 15, 5, 9 and 1%, and the other 30 together 32%.", "These are the 8 modes with the largest shares of the heat on this mesh of 726 wavevectors, each with its number of equivalent wavevectors, its frequency, speed and lifetime, and their joint share: branch 3 at q = (0, 1/11, 0), ×2, 21 cm⁻¹, 3.4 km/s, 12 ps, 2.2%; branch 3 at q = (0, 0, 1/11), ×2, 23 cm⁻¹, 3.8 km/s, 8.3 ps, 1.8%; branch 2 at q = (0, 1/11, 1/11), ×4, 18 cm⁻¹, 2.1 km/s, 13 ps, 1.6%; branch 2 at q = (1/3, 1/11, −1/11), ×4, 21 cm⁻¹, 2.1 km/s, 9.6 ps, 1.3%; branch 2 at q = (0, 0, 1/11), ×2, 15 cm⁻¹, 2.6 km/s, 12 ps, 1.2%; branch 2 at q = (0, 1/11, 0), ×2, 15 cm⁻¹, 2.0 km/s, 18 ps, 1.1%; branch 1 at q = (1/3, 0, −1/11), ×2, 19 cm⁻¹, 2.3 km/s, 8.8 ps, 1.0%; branch 3 at q = (0, 1/11, 1/11), ×4, 30 cm⁻¹, 2.9 km/s, 3.8 ps, 0.9%. The modes nearest Γ also stand for the longer waves that the mesh misses, so their shares, and those of the lowest frequencies, depend on the mesh. The four-phonon rates are sampled at random, so the lifetime and share of a mode that is scattered mostly that way can be far off.", "It would be 20% higher without four-phonon scattering, the same with one isotope of each element, and 1% lower by relaxation times, which treat every collision as resisting the flow. Tunnelling between modes gives 42% of it, or 0.51 W/(m K), which is left out of the shares of the heat above. Our own correction for the longest sound waves, which phono3py's mesh samples poorly, gives 4% of the conductivity. In grains of 100 nm, whose walls scatter every phonon, it is 1.18 W/(m K), or 97% as much. That includes 0.51 W/(m K) of tunnelling, which was calculated again with the walls' scattering added to the modes' widths. Of the heat in those grains, tunnelling aside, half is carried below 57 cm⁻¹ and nine tenths below 343, and the lowest three branches carry 49%. With tunnelling, the conductivity within such a grain is 0.77 W/(m K) along a, 1.16 along b and 1.77 along c. Tunnelling isn't calculated again for the mean values without four-phonon scattering and with one isotope of each element, but is held at 0.51 W/(m K).", "By the fitted force constants, the lowest optical mode at Γ is 29 cm⁻¹, moving the atoms mostly along c, with 42% of its kinetic energy on F (29% on F2 and 13% on F1), 35% on Cr and 24% on Sn; and the lowest mode of the waves that double the cell, at the zone-boundary point q = (1, 0, 0), is 23 cm⁻¹, with 55% of its kinetic energy on Sn, 23% on F (18% on F2) and 22% on Cr. Under 40 cm⁻¹ the fit can be off by tens of cm⁻¹, and can hide a weak instability. A mode can be low because its atoms are heavy, so these shares needn't show which atom is held most loosely.", "At 600 K its phonons are strongly damped. Heat then also shifts their frequencies, which is left out, and can change the value by a third or more.", "A separate calculation of its harmonic spectrum, by frozen waves, found no imaginary mode at its own wavevectors.", "The remaining notes are on the crystal's structure and ground state.", "The crystal's relaxation began in space group P-1 with 12 atoms in the primitive cell, and ended within 0.03 Å of the higher symmetry of space group C2/c."]}, "run_times": {"this_property": ["Drawing of randomly displaced supercells: 2 s on 4 vCPUs (AMD EPYC).", "r²SCAN+U single point, 62 runs (spin-polarised): from 44 s (96 atoms, 4 k-points) to 2.3 min (96 atoms, 12 k-points) on 16 vCPUs (AMD EPYC), summing to 93 min.", "PBEsol+U single point, 4 runs (24 atoms, spin-polarised): from 9 s (18 k-points, light settings) to 15 s (32 k-points) on 4 vCPUs (AMD EPYC), summing to 45 s.", "PBEsol+U search for the lowest filling of the orbitals, 2 runs (24 atoms, 9 k-points, spin-polarised, light settings): 6 to 7 s each on 4 vCPUs (AMD EPYC).", "PBEsol+U relaxation, 2 runs (24 atoms, spin-polarised): 18 s (32 k-points, 9 steps) and 18 s (120 k-points, 2 steps) on 16 vCPUs (AMD EPYC).", "PBEsol+U single point with band energies, 2 runs (24 atoms, 120 k-points, spin-polarised): 12 s (bands at 20 k-points) and 29 s (bands at 88 k-points) on 16 vCPUs (AMD EPYC).", "PBEsol+U DFPT permittivity and Born charges with their ground state (24 atoms, 50 k-points, further k-points of its own for the field's response, spin-polarised): 44 s on 16 vCPUs (AMD EPYC).", "phono3py and FourPhonon, phonon Boltzmann transport with three-phonon scattering and randomly sampled four-phonon processes, after a fit of force constants to given forces (12 atoms, 726 three-phonon q-points): 5.8 min on 16 vCPUs (AMD EPYC).", "Together these used 27 vCPU-hours."]}}